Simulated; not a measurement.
{"formula": "Tl2AgSn3S8", "space_group": "R3m", "property": "band gap", "method": {"name": "HSE06, without phonons or spin–orbit coupling", "program": "dft", "known_error": "In our tests HSE06 and r²SCAN disagreed on which magnets are half-metals, as on Co₂MnSi and Co₂FeSi, and we have no test of one spin's gap against measurement."}, "notes": ["HSE06 exaggerates a metal's splitting of the spins, and can make a half-metal of one that really has no such gap, or no moments.", "The calculation keeps the crystal's symmetry, so it could miss a gap that needs orbitals or charges to order, or atoms to pair.", "The remaining notes are on the crystal's structure and ground state.", "r²SCAN+rVV10 can give a metal moments that are too large, or that the real one lacks, and can choose the wrong order."], "caution": "The crystal's structure or ground state is in some doubt; see the notes after the results.", "values": {"band_gap_eV": 0.0, "gap_of_one_spin_eV": 1.38, "sizes_of_the_largest_moments_within_atomic_spheres_μB": {"Ag": 0.22, "S": 0.12}}, "structure": {"cell": {"a": 7.422, "c": 23.864}, "sites": [["Tl", "3a", 0, 0, 0], ["Tl", "3a", 0, 0, 0.3557], ["Ag", "3a", 0, 0, 0.503], ["Sn", "9b", 0.1636, 0.8364, 0.833], ["S", "3a", 0, 0, 0.2252], ["S", "3a", 0, 0, 0.7692], ["S", "9b", 0.1611, 0.8389, 0.1063], ["S", "9b", 0.1716, 0.8284, 0.5604]], "relaxed_in": "r²SCAN+rVV10", "starting_structure": "a calculated one from the Alexandria database"}, "ground_state": {"method": "r²SCAN+rVV10", "program": "dft", "energy_above_hull_meV_per_atom": 66, "band_gap_eV": 0.0, "band_gap_with_spin_orbit_eV": 0.0, "magnetic_order": "ferromagnetic"}, "notes_on_the_results": {"notes": ["It is a half-metal in HSE06: the majority spin has a gap of 1.38 eV, with the Fermi level about 0.5 eV above the gap's lower edge.", "In r²SCAN+rVV10 it is a half-metal too.", "The remaining notes are on the crystal's structure and ground state.", "The Ag ions lie on a symmetry axis and, by a rough count from the net moment, may have their d level partly filled. Uniform strains that split it led to no clearly lower state, but no run started from a Jahn–Teller distortion that alternates from ion to ion. So r²SCAN+rVV10 could have missed a gap that needs such a distortion, or an order of the orbitals or charges.", "The ground state's Fermi level lies about 0.3 eV below a gap of about 0.4 eV, with 1 hole between them for every 14 atoms."]}, "run_times": {"this_property": ["HSE06 single point with band energies (14 atoms, 50 k-points, bands at 4 k-points, spin-polarised): 1.8 min on 16 vCPUs (Intel Xeon).", "PBEsol+U single point (14 atoms, 2×2×2 k-mesh, spin-polarised): 11 s on 4 vCPUs (Intel Xeon).", "HSE06 single point (14 atoms, 50 k-points, spin-polarised): 38 s on 16 vCPUs (AMD EPYC).", "Together these used 39 vCPU-minutes."]}}